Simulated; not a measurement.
{"material": "amorphous Ti₀.₇Sc₀.₃O₁.₁₃N₀.₄₈ on GaN", "family": "amorphous insulators on GaN and silicon carbide", "design": {"channel": "GaN", "host": "Ti", "guest": "Sc", "share": 0.3, "nitrogen": 0.3}, "what": "one periodic stack of amorphous Ti₀.₇Sc₀.₃O₁.₁₃N₀.₄₈ and GaN(0001), with two interfaces", "formula": "Ga120Sc13Ti30H18N143O54", "method": "Quenched from the melt with the learned potential PET-MAD, and partly relaxed in r²SCAN with the channel's inner planes held. The barriers use this stack's line-up, HSE06 edges for the channel, and dielectric-dependent PBE0 edges for the vibrating glass. The channel is two mirrored halves, whose backs are capped with hydrogen and face each other across a gap.", "check_against_measurements": {"summary": "Barriers for holes were compared with 18 photoemission values from three groups, mostly of simple oxides on GaN. A change of insulator within one group's values was 0.63 eV off, against 1.03 eV for predicting no change, but among the metal oxides alone it was hardly better than predicting no change. Barriers for electrons failed the same check (1.6 eV off, no better than no change), and oxynitrides, the interface's own dipole and the other properties are unchecked.", "properties": {"barrier for holes": {"bar": "missed, with an error in a change of 0.63 eV, where 0.5 was allowed and predicting no change gives 1.03", "least_change_taken_as_resolved": "0.65 eV"}}, "failed": {"barrier for electrons": "an error in a change of 1.63 eV, against a bar of 0.50 and 1.60 for predicting no change"}}, "known_limit": "Against 12 measured cases on GaN and SiC, ten of this method's conduction edges were within about 0.8 eV, as often high as low. MgO's was about 3 eV too low, and that of an oxide of Al and Ti 1.5 eV too high. So a change in the barrier for electrons between insulators was no better than predicting none.", "caveats": ["By our own rule, a cell is partly crystallised if its cations' strongest Bragg peak is over half a perfect crystal's. Glassy ones have 0.15 to 0.4 of it, and some lie between.", "The hybrid's gaps of these glasses can miss those of real films by about 2 eV either way. Silica's is 9.9 eV against a measured 8.9 (Afanas'ev and Stesmans, 2000), and MgO's barriers on GaN are 2.3 eV for holes and 0.1 for electrons, against a measured 1.2 and 2.8 (Supardan and colleagues, 2019)."], "against_photoemission": "This very pair wasn't compared. In the check's TiO₂ on GaN, the insulator's conduction edge over the channel's valence edge is 0.53 eV above one group's measured value, and the barrier for holes is 0.34 eV above one group's measured value. Nitrogen moves the valence edge, and this design may miss by another amount.", "quench_ps": 13.8, "partly_crystallised": false, "strongest_bragg_peak_of_the_cations": 0.22, "barriers_ev": {"electrons": 0.115, "holes": 0.045}, "r2scan_gap_at_one_k_point_ev": 2.043, "largest_force_left_ev_angstrom": 0.057, "structure_from_learned_potential": {"lattice_angstrom": [[9.567, 5.524, 0.0], [-9.567, 5.524, 0.0], [0.0, 0.0, 44.206]], "sites_fractional": [["Ga", 0.0011, 0.498, 0.6351], ["Ga", 0.1686, 0.837, 0.636], ["Ga", 0.0033, 0.9997, 0.6343], ["Ga", 0.1724, 0.3331, 0.6351], ["Ga", 0.3264, 0.6634, 0.6328], ["Ga", 0.3386, 0.1671, 0.634], ["Ga", 0.5064, 0.4962, 0.6366], ["Ga", 0.6617, 0.8244, 0.6343], ["Ga", 0.5026, 0.9973, 0.6321], ["Ga", 0.6721, 0.3314, 0.6344], ["Ga", 0.839, 0.6702, 0.6377], ["Ga", 0.8395, 0.1633, 0.6337], ["N", 0.1618, 0.6673, 0.6196], ["N", 0.3364, 0.0002, 0.6195], ["N", 0.1712, 0.1664, 0.6203], ["N", 0.3404, 0.5004, 0.6214], ["N", 0.4976, 0.8285, 0.6193], ["N", 0.5056, 0.3327, 0.6201], ["N", 0.6692, 0.6618, 0.6207], ["N", 0.8313, 0.9929, 0.6208], ["N", 0.672, 0.1648, 0.6204], ["N", 0.8354, 0.5013, 0.6216], ["N", 0.0022, 0.8339, 0.6202], ["N", 0.0045, 0.3324, 0.6198], ["Ga", 0.1654, 0.6671, 0.5758], ["Ga", 0.3328, 0.9996, 0.5756], ["Ga", 0.1672, 0.1667, 0.5759], ["Ga", 0.3349, 0.4999, 0.5764], ["Ga", 0.4998, 0.8324, 0.5753], ["Ga", 0.5008, 0.3337, 0.5759], ["Ga", 0.6672, 0.6654, 0.5765], ["Ga", 0.833, 0.9987, 0.576], ["Ga", 0.6676, 0.1668, 0.5757], ["Ga", 0.834, 0.5011, 0.5767], ["Ga", 0.0001, 0.8329, 0.5763], ["Ga", 0.0009, 0.3338, 0.5759], ["N", 0.0, 0.5, 0.5615], ["N", 0.1667, 0.8333, 0.5615], ["N", 0.0, 0.0, 0.5615], ["N", 0.1667, 0.3333, 0.5615], ["N", 0.3333, 0.6667, 0.5615], ["N", 0.3333, 0.1667, 0.5615], ["N", 0.5, 0.5, 0.5615], ["N", 0.6667, 0.8333, 0.5615], ["N", 0.5, 0.0, 0.5615], ["N", 0.6667, 0.3333, 0.5615], ["N", 0.8333, 0.6667, 0.5615], ["N", 0.8333, 0.1667, 0.5615], ["Ga", 0.0, 0.5, 0.5172], ["Ga", 0.1667, 0.8333, 0.5172], ["Ga", 0.0, 0.0, 0.5172], ["Ga", 0.1667, 0.3333, 0.5172], ["Ga", 0.3333, 0.6667, 0.5172], ["Ga", 0.3333, 0.1667, 0.5172], ["Ga", 0.5, 0.5, 0.5172], ["Ga", 0.6667, 0.8333, 0.5172], ["Ga", 0.5, 0.0, 0.5172], ["Ga", 0.6667, 0.3333, 0.5172], ["Ga", 0.8333, 0.6667, 0.5172], ["Ga", 0.8333, 0.1667, 0.5172], ["N", 0.1667, 0.6667, 0.5027], ["N", 0.3333, 1.0, 0.5027], ["N", 0.1667, 0.1667, 0.5027], ["N", 0.3333, 0.5, 0.5027], ["N", 0.5, 0.8333, 0.5027], ["N", 0.5, 0.3333, 0.5027], ["N", 0.6667, 0.6667, 0.5027], ["N", 0.8333, 1.0, 0.5027], ["N", 0.6667, 0.1667, 0.5027], ["N", 0.8333, 0.5, 0.5027], ["N", 0.0, 0.8333, 0.5027], ["N", 1.0, 0.3333, 0.5027], ["Ga", 0.1667, 0.6667, 0.4584], ["Ga", 0.3333, 1.0, 0.4584], ["Ga", 0.1667, 0.1667, 0.4584], ["Ga", 0.3333, 0.5, 0.4584], ["Ga", 0.5, 0.8333, 0.4584], ["Ga", 0.5, 0.3333, 0.4584], ["Ga", 0.6667, 0.6667, 0.4584], ["Ga", 0.8333, 1.0, 0.4584], ["Ga", 0.6667, 0.1667, 0.4584], ["Ga", 0.8333, 0.5, 0.4584], ["Ga", 0.0, 0.8333, 0.4584], ["Ga", 1.0, 0.3333, 0.4584], ["N", 0.0, 0.5, 0.444], ["N", 0.1667, 0.8333, 0.444], ["N", 0.0, 0.0, 0.444], ["N", 0.1667, 0.3333, 0.444], ["N", 0.3333, 0.6667, 0.444], ["N", 0.3333, 0.1667, 0.444], ["N", 0.5, 0.5, 0.444], ["N", 0.6667, 0.8333, 0.444], ["N", 0.5, 0.0, 0.444], ["N", 0.6667, 0.3333, 0.444], ["N", 0.8333, 0.6667, 0.444], ["N", 0.8333, 0.1667, 0.444], ["Ga", 0.0, 0.5, 0.3997], ["Ga", 0.1667, 0.8333, 0.3997], ["Ga", 0.0, 0.0, 0.3997], ["Ga", 0.1667, 0.3333, 0.3997], ["Ga", 0.3333, 0.6667, 0.3997], ["Ga", 0.3333, 0.1667, 0.3997], ["Ga", 0.5, 0.5, 0.3997], ["Ga", 0.6667, 0.8333, 0.3997], ["Ga", 0.5, 0.0, 0.3997], ["Ga", 0.6667, 0.3333, 0.3997], ["Ga", 0.8333, 0.6667, 0.3997], ["Ga", 0.8333, 0.1667, 0.3997], ["N", 0.1667, 0.6667, 0.3852], ["N", 0.3333, 1.0, 0.3852], ["N", 0.1667, 0.1667, 0.3852], ["N", 0.3333, 0.5, 0.3852], ["N", 0.5, 0.8333, 0.3852], ["N", 0.5, 0.3333, 0.3852], ["N", 0.6667, 0.6667, 0.3852], ["N", 0.8333, 1.0, 0.3852], ["N", 0.6667, 0.1667, 0.3852], ["N", 0.8333, 0.5, 0.3852], ["N", 0.0, 0.8333, 0.3852], ["N", 1.0, 0.3333, 0.3852], ["H", 0.3333, 1.0, 0.3621], ["H", 0.1667, 0.1667, 0.3621], ["H", 0.3333, 0.5, 0.3621], ["H", 0.5, 0.8333, 0.3621], ["H", 0.6667, 0.6667, 0.3621], ["H", 0.6667, 0.1667, 0.3621], ["H", 0.8333, 0.5, 0.3621], ["H", 0.0, 0.8333, 0.3621], ["H", 1.0, 0.3333, 0.3621], ["Ga", 0.9968, 0.5006, 0.0002], ["Ga", 0.1639, 0.8329, 0.9984], ["Ga", 0.9949, 0.0012, 0.0021], ["Ga", 0.1604, 0.3373, 0.0011], ["Ga", 0.327, 0.667, 0.9989], ["Ga", 0.3317, 0.1643, 0.0009], ["Ga", 0.4945, 0.5007, 0.0017], ["Ga", 0.6667, 0.8373, 0.0002], ["Ga", 0.4979, 0.0021, 0.0004], ["Ga", 0.6641, 0.3334, 0.0002], ["Ga", 0.8256, 0.6605, 0.0015], ["Ga", 0.8286, 0.1674, 0.9993], ["N", 0.1622, 0.6673, 0.0145], ["N", 0.3297, 0.9975, 0.0149], ["N", 0.1652, 0.1694, 0.0142], ["N", 0.3275, 0.5021, 0.0148], ["N", 0.4964, 0.8329, 0.0138], ["N", 0.4968, 0.3334, 0.0143], ["N", 0.6628, 0.6684, 0.0146], ["N", 0.8305, 0.0035, 0.0153], ["N", 0.6636, 0.167, 0.0147], ["N", 0.8304, 0.498, 0.0152], ["N", 0.9952, 0.8319, 0.0139], ["N", 0.9929, 0.3329, 0.015], ["Ga", 0.1664, 0.6669, 0.0584], ["Ga", 0.3328, 0.9992, 0.0588], ["Ga", 0.1669, 0.1674, 0.0588], ["Ga", 0.3323, 0.5007, 0.0589], ["Ga", 0.4993, 0.8331, 0.0583], ["Ga", 0.4999, 0.3331, 0.0588], ["Ga", 0.6665, 0.6675, 0.0589], ["Ga", 0.8327, 0.0008, 0.0591], ["Ga", 0.6667, 0.1667, 0.0587], ["Ga", 0.8334, 0.4994, 0.0591], ["Ga", 0.0001, 0.833, 0.0585], ["Ga", 0.9986, 0.3331, 0.0589], ["N", 0.0, 0.5, 0.0732], ["N", 0.1667, 0.8333, 0.0732], ["N", 0.0, 0.0, 0.0732], ["N", 0.1667, 0.3333, 0.0732], ["N", 0.3333, 0.6667, 0.0732], ["N", 0.3333, 0.1667, 0.0732], ["N", 0.5, 0.5, 0.0732], ["N", 0.6667, 0.8333, 0.0732], ["N", 0.5, 0.0, 0.0732], ["N", 0.6667, 0.3333, 0.0732], ["N", 0.8333, 0.6667, 0.0732], ["N", 0.8333, 0.1667, 0.0732], ["Ga", 0.0, 0.5, 0.1175], ["Ga", 0.1667, 0.8333, 0.1175], ["Ga", 0.0, 0.0, 0.1175], ["Ga", 0.1667, 0.3333, 0.1175], ["Ga", 0.3333, 0.6667, 0.1175], ["Ga", 0.3333, 0.1667, 0.1175], ["Ga", 0.5, 0.5, 0.1175], ["Ga", 0.6667, 0.8333, 0.1175], ["Ga", 0.5, 0.0, 0.1175], ["Ga", 0.6667, 0.3333, 0.1175], ["Ga", 0.8333, 0.6667, 0.1175], ["Ga", 0.8333, 0.1667, 0.1175], ["N", 0.1667, 0.6667, 0.132], ["N", 0.3333, 1.0, 0.132], ["N", 0.1667, 0.1667, 0.132], ["N", 0.3333, 0.5, 0.132], ["N", 0.5, 0.8333, 0.132], ["N", 0.5, 0.3333, 0.132], ["N", 0.6667, 0.6667, 0.132], ["N", 0.8333, 1.0, 0.132], ["N", 0.6667, 0.1667, 0.132], ["N", 0.8333, 0.5, 0.132], ["N", 0.0, 0.8333, 0.132], ["N", 1.0, 0.3333, 0.132], ["Ga", 0.1667, 0.6667, 0.1763], ["Ga", 0.3333, 1.0, 0.1763], ["Ga", 0.1667, 0.1667, 0.1763], ["Ga", 0.3333, 0.5, 0.1763], ["Ga", 0.5, 0.8333, 0.1763], ["Ga", 0.5, 0.3333, 0.1763], ["Ga", 0.6667, 0.6667, 0.1763], ["Ga", 0.8333, 1.0, 0.1763], ["Ga", 0.6667, 0.1667, 0.1763], ["Ga", 0.8333, 0.5, 0.1763], ["Ga", 0.0, 0.8333, 0.1763], ["Ga", 1.0, 0.3333, 0.1763], ["N", 0.0, 0.5, 0.1907], ["N", 0.1667, 0.8333, 0.1907], ["N", 0.0, 0.0, 0.1907], ["N", 0.1667, 0.3333, 0.1907], ["N", 0.3333, 0.6667, 0.1907], ["N", 0.3333, 0.1667, 0.1907], ["N", 0.5, 0.5, 0.1907], ["N", 0.6667, 0.8333, 0.1907], ["N", 0.5, 0.0, 0.1907], ["N", 0.6667, 0.3333, 0.1907], ["N", 0.8333, 0.6667, 0.1907], ["N", 0.8333, 0.1667, 0.1907], ["Ga", 0.0, 0.5, 0.235], ["Ga", 0.1667, 0.8333, 0.235], ["Ga", 0.0, 0.0, 0.235], ["Ga", 0.1667, 0.3333, 0.235], ["Ga", 0.3333, 0.6667, 0.235], ["Ga", 0.3333, 0.1667, 0.235], ["Ga", 0.5, 0.5, 0.235], ["Ga", 0.6667, 0.8333, 0.235], ["Ga", 0.5, 0.0, 0.235], ["Ga", 0.6667, 0.3333, 0.235], ["Ga", 0.8333, 0.6667, 0.235], ["Ga", 0.8333, 0.1667, 0.235], ["N", 0.1667, 0.6667, 0.2495], ["N", 0.3333, 1.0, 0.2495], ["N", 0.1667, 0.1667, 0.2495], ["N", 0.3333, 0.5, 0.2495], ["N", 0.5, 0.8333, 0.2495], ["N", 0.5, 0.3333, 0.2495], ["N", 0.6667, 0.6667, 0.2495], ["N", 0.8333, 1.0, 0.2495], ["N", 0.6667, 0.1667, 0.2495], ["N", 0.8333, 0.5, 0.2495], ["N", 0.0, 0.8333, 0.2495], ["N", 1.0, 0.3333, 0.2495], ["H", 0.3333, 1.0, 0.2726], ["H", 0.1667, 0.1667, 0.2726], ["H", 0.3333, 0.5, 0.2726], ["H", 0.5, 0.8333, 0.2726], ["H", 0.6667, 0.6667, 0.2726], ["H", 0.6667, 0.1667, 0.2726], ["H", 0.8333, 0.5, 0.2726], ["H", 0.0, 0.8333, 0.2726], ["H", 1.0, 0.3333, 0.2726], ["O", 0.0557, 0.1935, 0.7975], ["Sc", 0.4567, 0.7868, 0.6975], ["N", 0.1829, 0.3391, 0.6781], ["Sc", 0.1624, 0.6698, 0.9286], ["N", 0.7505, 0.1931, 0.7356], ["O", 0.9078, 0.5985, 0.7771], ["O", 0.7898, 0.0256, 0.7845], ["N", 0.1021, 0.4808, 0.9034], ["O", 0.8228, 0.8626, 0.7247], ["O", 0.4738, 0.5065, 0.9609], ["N", 0.6293, 0.6194, 0.7504], ["N", 0.1592, 0.8374, 0.9553], ["O", 0.6878, 0.3151, 0.7891], ["O", 0.3096, 0.1393, 0.9591], ["Ti", 0.9042, 0.9943, 0.8131], ["O", 0.8116, 0.3394, 0.9146], ["O", 0.0694, 0.3266, 0.8524], ["Ti", 0.5461, 0.3222, 0.6992], ["N", 0.051, 0.8123, 0.7342], ["Sc", 0.0328, 0.8235, 0.7811], ["O", 0.6785, 0.8738, 0.959], ["O", 0.3277, 0.9941, 0.8474], ["O", 0.004, 0.3841, 0.7843], ["O", 0.5159, 0.6865, 0.909], ["O", 0.7861, 0.7134, 0.8557], ["Ti", 0.0526, 0.5059, 0.8633], ["Ti", 0.6037, 0.181, 0.756], ["O", 0.145, 0.0307, 0.7885], ["N", 0.3089, 0.4241, 0.8011], ["Ti", 0.7005, 0.3039, 0.8312], ["O", 0.8634, 0.1636, 0.6762], ["O", 0.4646, 0.1514, 0.7257], ["Sc", 0.9791, 0.7981, 0.8707], ["O", 0.8135, 0.6371, 0.9597], ["O", 0.6754, 0.3378, 0.9587], ["N", 0.6601, 0.0079, 0.9081], ["Ti", 0.9701, 0.8628, 0.7017], ["O", 0.9338, 0.6581, 0.9097], ["N", 0.85, 0.8793, 0.9069], ["Ti", 0.4107, 0.8352, 0.7609], ["O", 0.3429, 0.8604, 0.9098], ["O", 0.6844, 0.3144, 0.6776], ["O", 0.9826, 0.0035, 0.9598], ["O", 0.3096, 0.2381, 0.856], ["Ti", 0.1666, 0.4854, 0.6981], ["O", 0.4899, 0.9738, 0.6743], ["Ti", 0.6046, 0.9526, 0.813], ["Sc", 0.6813, 0.7979, 0.8792], ["Sc", 0.4849, 0.9947, 0.8739], ["O", 0.2779, 0.6573, 0.6739], ["N", 0.8513, 0.7068, 0.68], ["Sc", 0.6691, 0.6682, 0.7014], ["O", 0.6572, 0.396, 0.7343], ["O", 0.3856, 0.1799, 0.6755], ["O", 0.1573, 0.0022, 0.9103], ["O", 0.3212, 0.6869, 0.9572], ["O", 0.8217, 0.1728, 0.9564], ["O", 0.0177, 0.025, 0.6767], ["Ti", 0.3649, 0.0087, 0.6944], ["O", 0.7554, 0.9351, 0.8405], ["Ti", 0.8487, 0.2922, 0.7001], ["N", 0.4996, 0.5848, 0.8443], ["Ti", 0.4679, 0.5069, 0.9219], ["Ti", 0.9946, 0.3532, 0.9321], ["N", 0.5491, 0.8147, 0.7399], ["Ti", 0.4493, 0.4029, 0.8254], ["Ti", 0.6567, 0.1635, 0.9302], ["N", 0.6231, 0.5049, 0.8049], ["N", 0.5714, 0.764, 0.798], ["O", 0.3624, 0.3589, 0.7481], ["O", 0.1313, 0.327, 0.9595], ["N", 0.3354, 0.865, 0.7247], ["Ti", 0.2308, 0.7861, 0.8326], ["Sc", 0.1603, 0.1767, 0.9409], ["N", 0.433, 0.8295, 0.8387], ["Ti", 0.6816, 0.686, 0.8195], ["Sc", 0.4981, 0.8358, 0.9359], ["Ti", 0.4242, 0.5513, 0.7539], ["O", 0.3161, 0.3246, 0.909], ["N", 0.1802, 0.578, 0.8273], ["Ti", 0.1266, 0.3828, 0.8133], ["O", 0.0495, 0.0395, 0.8477], ["N", 0.8461, 0.824, 0.7944], ["Sc", 0.0949, 0.586, 0.7743], ["O", 0.1206, 0.5851, 0.7302], ["O", 0.3628, 0.2192, 0.802], ["Ti", 0.2328, 0.2307, 0.7744], ["O", 0.6445, 0.1211, 0.8406], ["O", 0.3199, 0.6379, 0.7742], ["N", 0.4941, 0.1493, 0.9056], ["N", 0.0121, 0.3242, 0.7201], ["Ti", 0.2951, 0.9901, 0.9322], ["O", 0.0865, 0.846, 0.8296], ["O", 0.0093, 0.5008, 0.9579], ["Ti", 0.7045, 0.8237, 0.7592], ["Ti", 0.8214, 0.004, 0.9296], ["Ti", 0.4671, 0.2855, 0.8884], ["Sc", 0.931, 0.2061, 0.7597], ["Ti", 0.7192, 0.5094, 0.7691], ["O", 0.6079, 0.7752, 0.6745], ["Ti", 0.4007, 0.6504, 0.8197], ["O", 0.9957, 0.4722, 0.677], ["O", 0.211, 0.7904, 0.7892], ["O", 0.0853, 0.1542, 0.7396], ["Ti", 0.2251, 0.0639, 0.8285], ["Ti", 0.1446, 0.7495, 0.7116], ["O", 0.1133, 0.6997, 0.8684], ["Sc", 0.9626, 0.8197, 0.9382], ["O", 0.5054, 0.0188, 0.958], ["O", 0.543, 0.4732, 0.6793], ["N", 0.1787, 0.8774, 0.6785], ["O", 0.0012, 0.1777, 0.9128], ["Sc", 0.1263, 0.2102, 0.8753], ["N", 0.5287, 0.0101, 0.7809], ["O", 0.5688, 0.3287, 0.8517], ["N", 0.6023, 0.4567, 0.9096], ["Ti", 0.0494, 0.1897, 0.6992], ["O", 0.871, 0.4203, 0.8477], ["O", 0.3596, 0.567, 0.7174], ["Ti", 0.7704, 0.4881, 0.9297]]}, "structure_after_r2scan": {"lattice_angstrom": [[9.567, 5.524, 0.0], [-9.567, 5.524, 0.0], [0.0, 0.0, 44.206]], "sites_fractional": [["Ga", 0.0015, 0.4979, 0.6354], ["Ga", 0.1695, 0.8368, 0.6361], ["Ga", 0.0039, 0.0001, 0.6343], ["Ga", 0.1727, 0.3336, 0.635], ["Ga", 0.3276, 0.6631, 0.6327], ["Ga", 0.3396, 0.1672, 0.6341], ["Ga", 0.5073, 0.4963, 0.6365], ["Ga", 0.6621, 0.8243, 0.6344], ["Ga", 0.5027, 0.9973, 0.6322], ["Ga", 0.6724, 0.3317, 0.6344], ["Ga", 0.8399, 0.6708, 0.6376], ["Ga", 0.8397, 0.164, 0.6339], ["N", 0.1626, 0.667, 0.6197], ["N", 0.337, 0.0003, 0.6194], ["N", 0.1721, 0.1668, 0.6203], ["N", 0.3411, 0.5003, 0.6211], ["N", 0.4984, 0.8288, 0.6192], ["N", 0.5062, 0.3327, 0.62], ["N", 0.67, 0.6621, 0.6206], ["N", 0.832, 0.9936, 0.6209], ["N", 0.6723, 0.1649, 0.6203], ["N", 0.8361, 0.5014, 0.6215], ["N", 0.0034, 0.8349, 0.6202], ["N", 0.0047, 0.3324, 0.6198], ["Ga", 0.1653, 0.6671, 0.576], ["Ga", 0.3328, 0.9996, 0.5758], ["Ga", 0.1674, 0.1668, 0.5761], ["Ga", 0.335, 0.4998, 0.5764], ["Ga", 0.4999, 0.8325, 0.5755], ["Ga", 0.5008, 0.3337, 0.576], ["Ga", 0.6673, 0.6654, 0.5766], ["Ga", 0.833, 0.9988, 0.5762], ["Ga", 0.6676, 0.1669, 0.5758], ["Ga", 0.8341, 0.5013, 0.5768], ["Ga", 0.0003, 0.833, 0.5764], ["Ga", 0.001, 0.3339, 0.576], ["N", 0.0, 0.5, 0.5615], ["N", 0.1667, 0.8333, 0.5615], ["N", 0.0, 0.0, 0.5615], ["N", 0.1667, 0.3333, 0.5615], ["N", 0.3333, 0.6667, 0.5615], ["N", 0.3333, 0.1667, 0.5615], ["N", 0.5, 0.5, 0.5615], ["N", 0.6667, 0.8333, 0.5615], ["N", 0.5, 0.0, 0.5615], ["N", 0.6667, 0.3333, 0.5615], ["N", 0.8333, 0.6667, 0.5615], ["N", 0.8333, 0.1667, 0.5615], ["Ga", 0.0, 0.5, 0.5172], ["Ga", 0.1667, 0.8333, 0.5172], ["Ga", 0.0, 0.0, 0.5172], ["Ga", 0.1667, 0.3333, 0.5172], ["Ga", 0.3333, 0.6667, 0.5172], ["Ga", 0.3333, 0.1667, 0.5172], ["Ga", 0.5, 0.5, 0.5172], ["Ga", 0.6667, 0.8333, 0.5172], ["Ga", 0.5, 0.0, 0.5172], ["Ga", 0.6667, 0.3333, 0.5172], ["Ga", 0.8333, 0.6667, 0.5172], ["Ga", 0.8333, 0.1667, 0.5172], ["N", 0.1667, 0.6667, 0.5027], ["N", 0.3333, 1.0, 0.5027], ["N", 0.1667, 0.1667, 0.5027], ["N", 0.3333, 0.5, 0.5027], ["N", 0.5, 0.8333, 0.5027], ["N", 0.5, 0.3333, 0.5027], ["N", 0.6667, 0.6667, 0.5027], ["N", 0.8333, 1.0, 0.5027], ["N", 0.6667, 0.1667, 0.5027], ["N", 0.8333, 0.5, 0.5027], ["N", 0.0, 0.8333, 0.5027], ["N", 1.0, 0.3333, 0.5027], ["Ga", 0.1667, 0.6667, 0.4584], ["Ga", 0.3333, 1.0, 0.4584], ["Ga", 0.1667, 0.1667, 0.4584], ["Ga", 0.3333, 0.5, 0.4584], ["Ga", 0.5, 0.8333, 0.4584], ["Ga", 0.5, 0.3333, 0.4584], ["Ga", 0.6667, 0.6667, 0.4584], ["Ga", 0.8333, 1.0, 0.4584], ["Ga", 0.6667, 0.1667, 0.4584], ["Ga", 0.8333, 0.5, 0.4584], ["Ga", 0.0, 0.8333, 0.4584], ["Ga", 1.0, 0.3333, 0.4584], ["N", 0.0, 0.5, 0.444], ["N", 0.1667, 0.8333, 0.444], ["N", 0.0, 0.0, 0.444], ["N", 0.1667, 0.3333, 0.444], ["N", 0.3333, 0.6667, 0.444], ["N", 0.3333, 0.1667, 0.444], ["N", 0.5, 0.5, 0.444], ["N", 0.6667, 0.8333, 0.444], ["N", 0.5, 0.0, 0.444], ["N", 0.6667, 0.3333, 0.444], ["N", 0.8333, 0.6667, 0.444], ["N", 0.8333, 0.1667, 0.444], ["Ga", 0.0, 0.5, 0.3997], ["Ga", 0.1667, 0.8333, 0.3997], ["Ga", 0.0, 0.0, 0.3997], ["Ga", 0.1667, 0.3333, 0.3997], ["Ga", 0.3333, 0.6667, 0.3997], ["Ga", 0.3333, 0.1667, 0.3997], ["Ga", 0.5, 0.5, 0.3997], ["Ga", 0.6667, 0.8333, 0.3997], ["Ga", 0.5, 0.0, 0.3997], ["Ga", 0.6667, 0.3333, 0.3997], ["Ga", 0.8333, 0.6667, 0.3997], ["Ga", 0.8333, 0.1667, 0.3997], ["N", 0.1667, 0.6667, 0.3852], ["N", 0.3333, 1.0, 0.3852], ["N", 0.1667, 0.1667, 0.3852], ["N", 0.3333, 0.5, 0.3852], ["N", 0.5, 0.8333, 0.3852], ["N", 0.5, 0.3333, 0.3852], ["N", 0.6667, 0.6667, 0.3852], ["N", 0.8333, 1.0, 0.3852], ["N", 0.6667, 0.1667, 0.3852], ["N", 0.8333, 0.5, 0.3852], ["N", 0.0, 0.8333, 0.3852], ["N", 1.0, 0.3333, 0.3852], ["H", 0.3333, 1.0, 0.3621], ["H", 0.1667, 0.1667, 0.3621], ["H", 0.3333, 0.5, 0.3621], ["H", 0.5, 0.8333, 0.3621], ["H", 0.6667, 0.6667, 0.3621], ["H", 0.6667, 0.1667, 0.3621], ["H", 0.8333, 0.5, 0.3621], ["H", 0.0, 0.8333, 0.3621], ["H", 1.0, 0.3333, 0.3621], ["Ga", 0.9984, 0.5017, 0.0], ["Ga", 0.1648, 0.8336, 0.9982], ["Ga", 0.9956, 0.002, 0.0019], ["Ga", 0.1617, 0.3383, 0.001], ["Ga", 0.3284, 0.668, 0.9986], ["Ga", 0.3331, 0.1654, 0.0007], ["Ga", 0.4955, 0.5018, 0.0014], ["Ga", 0.6675, 0.8384, 0.9998], ["Ga", 0.4991, 0.0034, 0.9997], ["Ga", 0.6654, 0.3347, 0.9998], ["Ga", 0.8264, 0.6611, 0.0012], ["Ga", 0.8298, 0.1688, 0.999], ["N", 0.1638, 0.6682, 0.0144], ["N", 0.3311, 0.9987, 0.0146], ["N", 0.1663, 0.1701, 0.0141], ["N", 0.3289, 0.5031, 0.0147], ["N", 0.4976, 0.8344, 0.0136], ["N", 0.4982, 0.3347, 0.0142], ["N", 0.6638, 0.6694, 0.0145], ["N", 0.8313, 0.0046, 0.0152], ["N", 0.6646, 0.1682, 0.0145], ["N", 0.8317, 0.4989, 0.0151], ["N", 0.996, 0.8328, 0.0138], ["N", 0.9941, 0.3339, 0.0149], ["Ga", 0.1665, 0.667, 0.0583], ["Ga", 0.333, 0.9992, 0.0586], ["Ga", 0.167, 0.1675, 0.0586], ["Ga", 0.3325, 0.5009, 0.0587], ["Ga", 0.4994, 0.8333, 0.058], ["Ga", 0.5001, 0.3334, 0.0586], ["Ga", 0.6666, 0.6676, 0.0587], ["Ga", 0.8328, 0.001, 0.0589], ["Ga", 0.6666, 0.1668, 0.0585], ["Ga", 0.8335, 0.4995, 0.0589], ["Ga", 0.0001, 0.833, 0.0583], ["Ga", 0.9986, 0.3332, 0.0587], ["N", 0.0, 0.5, 0.0732], ["N", 0.1667, 0.8333, 0.0732], ["N", 0.0, 0.0, 0.0732], ["N", 0.1667, 0.3333, 0.0732], ["N", 0.3333, 0.6667, 0.0732], ["N", 0.3333, 0.1667, 0.0732], ["N", 0.5, 0.5, 0.0732], ["N", 0.6667, 0.8333, 0.0732], ["N", 0.5, 0.0, 0.0732], ["N", 0.6667, 0.3333, 0.0732], ["N", 0.8333, 0.6667, 0.0732], ["N", 0.8333, 0.1667, 0.0732], ["Ga", 0.0, 0.5, 0.1175], ["Ga", 0.1667, 0.8333, 0.1175], ["Ga", 0.0, 0.0, 0.1175], ["Ga", 0.1667, 0.3333, 0.1175], ["Ga", 0.3333, 0.6667, 0.1175], ["Ga", 0.3333, 0.1667, 0.1175], ["Ga", 0.5, 0.5, 0.1175], ["Ga", 0.6667, 0.8333, 0.1175], ["Ga", 0.5, 0.0, 0.1175], ["Ga", 0.6667, 0.3333, 0.1175], ["Ga", 0.8333, 0.6667, 0.1175], ["Ga", 0.8333, 0.1667, 0.1175], ["N", 0.1667, 0.6667, 0.132], ["N", 0.3333, 1.0, 0.132], ["N", 0.1667, 0.1667, 0.132], ["N", 0.3333, 0.5, 0.132], ["N", 0.5, 0.8333, 0.132], ["N", 0.5, 0.3333, 0.132], ["N", 0.6667, 0.6667, 0.132], ["N", 0.8333, 1.0, 0.132], ["N", 0.6667, 0.1667, 0.132], ["N", 0.8333, 0.5, 0.132], ["N", 0.0, 0.8333, 0.132], ["N", 1.0, 0.3333, 0.132], ["Ga", 0.1667, 0.6667, 0.1763], ["Ga", 0.3333, 1.0, 0.1763], ["Ga", 0.1667, 0.1667, 0.1763], ["Ga", 0.3333, 0.5, 0.1763], ["Ga", 0.5, 0.8333, 0.1763], ["Ga", 0.5, 0.3333, 0.1763], ["Ga", 0.6667, 0.6667, 0.1763], ["Ga", 0.8333, 1.0, 0.1763], ["Ga", 0.6667, 0.1667, 0.1763], ["Ga", 0.8333, 0.5, 0.1763], ["Ga", 0.0, 0.8333, 0.1763], ["Ga", 1.0, 0.3333, 0.1763], ["N", 0.0, 0.5, 0.1907], ["N", 0.1667, 0.8333, 0.1907], ["N", 0.0, 0.0, 0.1907], ["N", 0.1667, 0.3333, 0.1907], ["N", 0.3333, 0.6667, 0.1907], ["N", 0.3333, 0.1667, 0.1907], ["N", 0.5, 0.5, 0.1907], ["N", 0.6667, 0.8333, 0.1907], ["N", 0.5, 0.0, 0.1907], ["N", 0.6667, 0.3333, 0.1907], ["N", 0.8333, 0.6667, 0.1907], ["N", 0.8333, 0.1667, 0.1907], ["Ga", 0.0, 0.5, 0.235], ["Ga", 0.1667, 0.8333, 0.235], ["Ga", 0.0, 0.0, 0.235], ["Ga", 0.1667, 0.3333, 0.235], ["Ga", 0.3333, 0.6667, 0.235], ["Ga", 0.3333, 0.1667, 0.235], ["Ga", 0.5, 0.5, 0.235], ["Ga", 0.6667, 0.8333, 0.235], ["Ga", 0.5, 0.0, 0.235], ["Ga", 0.6667, 0.3333, 0.235], ["Ga", 0.8333, 0.6667, 0.235], ["Ga", 0.8333, 0.1667, 0.235], ["N", 0.1667, 0.6667, 0.2495], ["N", 0.3333, 1.0, 0.2495], ["N", 0.1667, 0.1667, 0.2495], ["N", 0.3333, 0.5, 0.2495], ["N", 0.5, 0.8333, 0.2495], ["N", 0.5, 0.3333, 0.2495], ["N", 0.6667, 0.6667, 0.2495], ["N", 0.8333, 1.0, 0.2495], ["N", 0.6667, 0.1667, 0.2495], ["N", 0.8333, 0.5, 0.2495], ["N", 0.0, 0.8333, 0.2495], ["N", 1.0, 0.3333, 0.2495], ["H", 0.3333, 1.0, 0.2726], ["H", 0.1667, 0.1667, 0.2726], ["H", 0.3333, 0.5, 0.2726], ["H", 0.5, 0.8333, 0.2726], ["H", 0.6667, 0.6667, 0.2726], ["H", 0.6667, 0.1667, 0.2726], ["H", 0.8333, 0.5, 0.2726], ["H", 0.0, 0.8333, 0.2726], ["H", 1.0, 0.3333, 0.2726], ["O", 0.0515, 0.1908, 0.7973], ["Sc", 0.4577, 0.7878, 0.6974], ["N", 0.1814, 0.3388, 0.6778], ["Sc", 0.1645, 0.6706, 0.9286], ["N", 0.7495, 0.1927, 0.7355], ["O", 0.905, 0.5949, 0.7762], ["O", 0.7882, 0.0189, 0.7838], ["N", 0.1019, 0.4799, 0.9033], ["O", 0.8188, 0.8574, 0.7243], ["O", 0.4771, 0.5079, 0.9606], ["N", 0.6222, 0.6144, 0.7493], ["N", 0.1603, 0.8368, 0.9552], ["O", 0.6852, 0.3125, 0.7892], ["O", 0.3122, 0.1405, 0.959], ["Ti", 0.9049, 0.989, 0.8122], ["O", 0.8133, 0.3405, 0.9144], ["O", 0.0688, 0.3245, 0.8523], ["Ti", 0.5463, 0.3206, 0.6991], ["N", 0.0519, 0.8167, 0.7341], ["Sc", 0.028, 0.8173, 0.7812], ["O", 0.6793, 0.8733, 0.9587], ["O", 0.3247, 0.9899, 0.8468], ["O", 0.0023, 0.3809, 0.784], ["O", 0.5186, 0.6878, 0.9082], ["O", 0.7835, 0.7116, 0.8561], ["Ti", 0.0506, 0.5012, 0.8629], ["Ti", 0.6026, 0.1783, 0.7563], ["O", 0.1299, 0.0237, 0.7896], ["N", 0.3059, 0.4211, 0.7995], ["Ti", 0.6978, 0.2987, 0.831], ["O", 0.8636, 0.1653, 0.6761], ["O", 0.4655, 0.151, 0.7256], ["Sc", 0.9762, 0.7947, 0.8709], ["O", 0.8171, 0.6393, 0.9595], ["O", 0.6764, 0.3385, 0.9584], ["N", 0.6638, 0.01, 0.9079], ["Ti", 0.9674, 0.8639, 0.7019], ["O", 0.9345, 0.6592, 0.9096], ["N", 0.8536, 0.8823, 0.9068], ["Ti", 0.4114, 0.8333, 0.7609], ["O", 0.343, 0.8598, 0.9094], ["O", 0.6844, 0.3139, 0.6771], ["O", 0.9852, 0.0048, 0.9596], ["O", 0.3076, 0.2355, 0.8557], ["Ti", 0.1704, 0.4873, 0.6989], ["O", 0.4878, 0.9726, 0.6741], ["Ti", 0.6058, 0.9507, 0.8131], ["Sc", 0.6848, 0.8024, 0.8792], ["Sc", 0.481, 0.9919, 0.8733], ["O", 0.2814, 0.6533, 0.6735], ["N", 0.8526, 0.7072, 0.6797], ["Sc", 0.6681, 0.6651, 0.7011], ["O", 0.6578, 0.3959, 0.7337], ["O", 0.3859, 0.1777, 0.6752], ["O", 0.1615, 0.004, 0.9103], ["O", 0.3237, 0.6871, 0.957], ["O", 0.824, 0.1747, 0.9564], ["O", 0.0167, 0.0254, 0.6764], ["Ti", 0.3639, 0.0066, 0.6949], ["O", 0.7543, 0.9321, 0.8397], ["Ti", 0.8506, 0.2952, 0.7004], ["N", 0.4933, 0.5767, 0.8439], ["Ti", 0.4706, 0.5081, 0.9215], ["Ti", 0.9968, 0.3536, 0.9323], ["N", 0.5522, 0.8212, 0.7392], ["Ti", 0.4446, 0.398, 0.825], ["Ti", 0.6588, 0.1647, 0.9297], ["N", 0.6183, 0.5017, 0.8044], ["N", 0.5681, 0.7596, 0.7978], ["O", 0.3565, 0.3506, 0.7474], ["O", 0.1352, 0.3284, 0.9595], ["N", 0.3345, 0.8624, 0.7246], ["Ti", 0.2256, 0.7812, 0.8326], ["Sc", 0.1643, 0.1793, 0.9409], ["N", 0.4307, 0.8255, 0.8381], ["Ti", 0.676, 0.6808, 0.8202], ["Sc", 0.4998, 0.8353, 0.9355], ["Ti", 0.4191, 0.5405, 0.7548], ["O", 0.3202, 0.3264, 0.9087], ["N", 0.177, 0.5749, 0.8266], ["Ti", 0.1246, 0.3792, 0.813], ["O", 0.0478, 0.0377, 0.848], ["N", 0.8404, 0.816, 0.7942], ["Sc", 0.0942, 0.5826, 0.7748], ["O", 0.1168, 0.5843, 0.7302], ["O", 0.3552, 0.2113, 0.8013], ["Ti", 0.2263, 0.2253, 0.7743], ["O", 0.6416, 0.1157, 0.8401], ["O", 0.3202, 0.6377, 0.7741], ["N", 0.4962, 0.15, 0.9049], ["N", 0.0124, 0.3251, 0.7202], ["Ti", 0.2971, 0.9908, 0.9323], ["O", 0.0821, 0.8412, 0.8299], ["O", 0.0123, 0.5023, 0.9579], ["Ti", 0.7002, 0.8198, 0.7592], ["Ti", 0.8249, 0.0056, 0.9299], ["Ti", 0.4694, 0.2867, 0.888], ["Sc", 0.9281, 0.2029, 0.7596], ["Ti", 0.7164, 0.5074, 0.7689], ["O", 0.6063, 0.772, 0.6741], ["Ti", 0.3982, 0.6485, 0.8195], ["O", 0.9965, 0.4744, 0.6771], ["O", 0.2073, 0.7876, 0.7894], ["O", 0.0798, 0.1496, 0.7394], ["Ti", 0.2206, 0.0599, 0.8288], ["Ti", 0.1412, 0.7485, 0.7121], ["O", 0.1101, 0.6939, 0.8681], ["Sc", 0.9653, 0.8205, 0.9383], ["O", 0.5055, 0.0187, 0.9575], ["O", 0.5428, 0.4713, 0.6786], ["N", 0.1781, 0.8752, 0.6784], ["O", 0.004, 0.1797, 0.9131], ["Sc", 0.1249, 0.208, 0.8754], ["N", 0.5301, 0.008, 0.781], ["O", 0.5665, 0.3263, 0.8507], ["N", 0.6054, 0.4586, 0.9089], ["Ti", 0.0469, 0.1903, 0.699], ["O", 0.8692, 0.4157, 0.8469], ["O", 0.3555, 0.5648, 0.7183], ["Ti", 0.7726, 0.4885, 0.9294]]}, "definitions": "The barrier for holes is the channel's valence edge less the insulator's, and that for electrons is the insulator's conduction edge less the channel's. By our own rule, the glass's valence edge passes over one filled level for every 20 anions, which in oxides usually puts it 0.2 to 0.7 eV under the highest, and with nitrogen can put it further. Its conduction edge passes over up to as many empty levels that are spread over fewer than ten atoms.", "run_times": ["r²SCAN and HSE06 on the channel's crystal (4 atoms): 11 s on 16 vCPUs (Intel Xeon).", "melt, quench and vibrations of the glass with PET-MAD, 6 runs (107 atoms): 2,523 to 2,847 s each on 4 vCPUs (AMD EPYC).", "r²SCAN relaxation of the glass in the DFT code, 6 runs (107 atoms): 175 to 436 s each on 16 vCPUs (AMD EPYC).", "levels of the glass in the DFT code, once with HSE06 and twice with dielectric-dependent PBE0, 6 runs (107 atoms): 275 to 639 s each on 16 vCPUs (AMD EPYC, Intel Xeon).", "melt and quench of the insulator on the channel with PET-MAD, 10 runs (288 atoms): 622 to 2,831 s each on 16 vCPUs (AMD EPYC, Intel Xeon).", "r²SCAN relaxation of the stack in the DFT code, 10 runs (378 atoms): 328 to 604 s each on 16 vCPUs (AMD EPYC)."]}